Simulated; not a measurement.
{"material": "amorphous HfO₂", "defect": "Cl in place of O", "method": "These results are calculated by density functional theory, in the hybrid HSE06 unless a key names another functional. The film is modelled by 6 periodic cells, with no surface, which were chosen from 12 for a low energy and a wide gap. First the learned potential PET-MAD-S 1.6 quenched them from the melt at about 70 K/ps, with springs to keep hot anions from pairing. r²SCAN then aged each by keeping whichever of over 100 local disturbances lowered it, and r²SCAN+rVV10 relaxed it to zero stress. Plain r²SCAN then relaxed its atoms once more. Each site is a random O atom of a cell. The film only relaxes about the defect, and isn't melted or annealed with it, so an impurity that was there during growth may be bonded otherwise. Our plane-wave PAW DFT code relaxed each charge at fixed volume and spin, first in r²SCAN (500 eV) from distorted starts and from the neighbouring charges' structures, and then in HSE06 (450 eV) from the best of those, at Γ. Spin–orbit coupling and zero-point motion are left out. Charged cells have Kumagai and Oba's correction, and vertical levels that of Gake et al., both in our own code, with the film's dielectric constants from perturbation theory in r²SCAN, at Γ in one to three of its cells.", "known_error": "In our tests, mostly on vacancies, H and main-group guests in oxides and nitrides, a site's thermodynamic level in HSE06 moved by 0.05 eV in VASP at the same structures (root mean square), by 0.2 in a cell four times as large, and by 0.2 with 60% more starts, which moved a mean of six sites by 0.1. Most hardly moved, and a few by 1 eV or more. Those starts moved HSE06's vertical levels by 0.4 eV, and formation energies in both HSE06 and r²SCAN by 0.2, apart from two sites in Si₃N₄. Where we compared them, HSE06's gaps of such cells lay from about 1.5 eV under measured ones (SiO₂ and AlN) to about 1 over (Nb₂O₅), so whether a level near an edge is in a real film's gap isn't settled.", "check_against_measurements": "In HSE06, eleven vertical levels in amorphous oxides were 0.9 eV from measured absorption, photoemission and detrapping energies (root mean square), which misses our bar of 0.6, though an absorption also has the attraction that these leave out. The error in a change was 1.2 eV, against 2.1 for predicting none. HSE06's thermodynamic levels in two silicate glasses failed against redox potentials in melts: under 80% of pairs were in order, and changes were worse than predicting none. A melt compensates each charge and these cells don't, and the errors follow the defect's charge, by about 1 eV for each unit.", "definitions": "A level is the Fermi level at which two relaxed charges are equal in energy, whatever barrier lies between them. A vertical level keeps the atoms of its first charge, and has no attraction between electron and hole. Each method's edges are its own highest filled and lowest empty levels of the same cell with nothing added. They can be tail states, and they and the film's own traps can lie on the miscoordinated atoms that a fast quench leaves. U is the level at which a charge gains an electron less that at which it loses one. It is given only at sites where every carrier is on or beside the defect, so its mean needn't be the difference of the mean levels. A carrier counts as spread if under about half of it lies in a sphere of 15 atoms' volume. So small a cell can't hold a shallow, hydrogen-like state. A state with no unpaired electron is spin-restricted. Each method has its own state of each charge, which is the lowest that it found, except that one with a spread carrier has to be 0.7 eV lower to count, and one with a carrier trapped elsewhere 0.5 eV. Charges that weren't tried can be lower, as the film itself can trap further carriers. A bond is any contact within 0.45 Å of the covalent radii's sum that no third atom bridges at over 80°. Formation energies have the Fermi level at the method's own valence edge, and exchange atoms with Cl₂ molecules and O₂ molecules. They leave out what the glass itself gained, where undoing the defect shows a gain. An atom's spin or share is that in its Voronoi cell.", "charges_tried": ["+1", "0", "−1"], "site": "5 of 6", "place_angstrom": [8.13, 6.72, 1.45], "bonds_of_the_O_that_was_there_in_r2scan": "Hf at 1.99, Hf at 2.02, Hf at 2.10 Å", "the_host_cells_atoms_by_number_of_bonds_in_r2scan": {"Hf": {"5": 1, "6": 17, "7": 16, "8": 1, "9": 1}, "O": {"2": 2, "3": 48, "4": 22}}, "structure_before_relaxing_made_from_the_r2scan_host": {"lattice_angstrom": [[11.121, 0.202, -0.323], [0.203, 11.042, -0.149], [-0.323, -0.149, 10.817]], "positions_angstrom": {"Hf1": [4.98, 5.27, 3.17], "Hf2": [10.66, 5.91, 9.07], "Hf3": [10.78, 9.32, 4.62], "Hf4": [8.72, 0.39, 9.89], "Hf5": [2.32, 7.56, 9.04], "Hf6": [1.1, 0.61, 3.82], "Hf7": [5.89, 2.84, 9.09], "Hf8": [9.4, 3.11, 7.99], "Hf9": [2.0, 3.44, 8.98], "Hf10": [10.93, 4.09, 4.29], "Hf11": [3.6, 10.79, 1.56], "Hf12": [7.27, 9.58, 3.83], "Hf13": [7.41, 6.51, 8.43], "Hf14": [3.95, 2.83, 0.96], "Hf15": [3.06, 3.45, 5.33], "Hf16": [5.07, 8.08, 0.46], "Hf17": [4.77, 7.04, 6.09], "Hf18": [9.9, 5.91, 1.85], "Hf19": [1.32, 6.04, 6.31], "Hf20": [1.15, 1.34, 0.29], "Hf21": [9.69, 2.65, 1.61], "Hf22": [2.74, 8.35, 3.7], "Hf23": [10.43, 8.99, 8.41], "Hf24": [6.66, 0.23, 1.15], "Hf25": [2.11, 5.66, 0.87], "Hf26": [8.87, 1.4, 5.24], "Hf27": [3.83, 10.67, 5.91], "Hf28": [0.79, 0.04, 7.75], "Hf29": [7.2, 9.42, 6.94], "Hf30": [5.41, 1.33, 4.02], "Hf31": [8.52, 8.48, 0.38], "Hf32": [6.93, 5.32, 0.62], "Hf33": [4.43, 10.72, 9.2], "Hf34": [6.43, 3.91, 5.71], "Hf35": [0.59, 8.79, 1.26], "Hf36": [8.18, 6.65, 5.09], "O37": [8.67, 4.35, 1.07], "O38": [10.14, 7.97, 1.64], "O39": [5.57, 1.1, 10.1], "O40": [9.6, 5.77, 3.84], "O41": [1.12, 7.64, 5.08], "O42": [0.56, 7.69, 10.29], "O43": [5.56, 6.47, 1.66], "O44": [5.19, 10.17, 0.38], "O45": [9.01, 8.42, 4.2], "O46": [1.25, 2.38, 4.8], "O47": [3.94, 3.25, 9.78], "O48": [5.96, 7.8, 7.59], "O49": [0.91, 9.47, 3.23], "O50": [6.46, 4.76, 9.46], "O51": [1.7, 5.43, 9.55], "O52": [2.92, 0.15, 7.9], "O53": [0.31, 6.98, 7.92], "O54": [10.58, -0.02, 9.11], "O55": [3.12, 10.57, 3.61], "O56": [3.07, 6.75, 7.3], "O57": [9.07, 7.45, 9.44], "O58": [3.5, 6.95, 0.02], "O59": [9.49, 2.67, 3.74], "O60": [3.82, 1.52, 5.39], "O61": [0.0, 3.83, 8.78], "O62": [4.81, 3.33, 3.99], "O63": [5.56, 10.47, 4.6], "O64": [1.73, 7.18, 2.15], "O65": [0.06, 5.55, 0.54], "O66": [4.97, 1.23, 2.02], "O67": [7.13, 9.21, 1.81], "O68": [4.55, 5.03, 5.66], "O69": [10.21, 1.58, 6.78], "O70": [8.44, 3.38, 6.28], "O71": [6.57, 8.01, 5.03], "O72": [6.51, 7.24, 10.26], "O73": [10.36, 2.31, -0.39], "O74": [5.53, 10.49, 7.42], "O75": [10.8, 5.14, 6.0], "O76": [7.87, 2.03, 8.84], "O77": [2.0, 3.34, 0.27], "O78": [7.16, 0.42, 3.14], "O79": [8.53, 7.67, 6.91], "O80": [7.39, 10.06, 10.35], "O81": [1.75, 4.89, 4.66], "O82": [3.7, 8.69, 5.56], "O83": [8.36, -1.0, 8.35], "O84": [6.99, 5.67, 6.59], "O85": [2.42, 1.56, 2.18], "O86": [3.38, 4.58, 2.01], "O87": [4.05, 6.82, 4.01], "O88": [1.18, 1.61, 9.02], "O89": [6.84, 5.29, 4.09], "O90": [5.77, 3.83, 1.31], "O91": [3.92, 8.78, 2.04], "O92": [2.39, 3.99, 7.09], "O93": [8.87, 5.04, 8.53], "O94": [8.27, 1.39, 0.86], "O95": [10.12, 9.84, -0.04], "O96": [8.08, 10.58, 5.48], "O97": [11.11, 1.24, 1.8], "O98": [1.44, 9.28, 8.47], "O99": [1.82, 10.35, 0.72], "O100": [5.49, 3.0, 7.24], "O101": [10.67, 9.74, 6.53], "O102": [1.69, 10.79, 5.66], "O103": [6.91, 2.06, 5.01], "O104": [10.45, 11.26, 4.11], "O105": [3.31, 0.96, -0.1], "O106": [3.96, 8.71, 9.39], "O107": [11.02, 4.19, 2.27], "Cl108": [8.13, 6.72, 1.45]}}, "gap_in_hse06_ev": 5.72, "gap_in_r2scan_ev": 4.56, "levels": [{"charges": "+1/0", "above_valence_edge_in_hse06_ev": 4.59, "below_conduction_edge_in_hse06_ev": 1.13, "above_valence_edge_in_r2scan_ev": 3.77, "notes_on_hse06": ["Here the spin changes on the atoms beside the Cl, and hardly on the Cl itself."]}, {"charges": "0/−1", "above_valence_edge_in_hse06_ev": 4.49, "below_conduction_edge_in_hse06_ev": 1.23, "above_valence_edge_in_r2scan_ev": 3.72, "notes_on_hse06": ["Here the spin changes on the atoms beside the Cl, and hardly on the Cl itself."]}, {"charges": "+1/−1", "above_valence_edge_in_hse06_ev": 4.54, "below_conduction_edge_in_hse06_ev": 1.18, "above_valence_edge_in_r2scan_ev": 3.75}], "vertical_levels": [{"from_charge": "0", "to_charge": "+1", "above_valence_edge_in_hse06_ev": 3.19, "below_conduction_edge_in_hse06_ev": 2.53}, {"from_charge": "0", "to_charge": "−1", "above_valence_edge_in_hse06_ev": 5.47, "below_conduction_edge_in_hse06_ev": 0.25}, {"from_charge": "−1", "to_charge": "0", "above_valence_edge_in_hse06_ev": 3.55, "below_conduction_edge_in_hse06_ev": 2.17}], "u_by_charge_in_hse06_ev": {"0": -0.1}, "states_in_hse06": [{"charge": "+1", "unpaired_electrons": 0, "lowest_of_the_charges_tried_at_fermi_levels": "below 4.54 eV", "formation_energy_in_hse06_ev": 0.18, "formation_energy_in_r2scan_ev": 0.97, "correction_included_in_hse06_ev": 0.19, "bonds_of_the_added_Cl": "Hf at 2.53, Hf at 2.58, Hf at 2.86, Hf at 2.87, Hf at 3.01 Å", "other_minima": [{"uncorrected_energy_over_this_in_hse06_ev": 0.23, "unpaired_electrons": 0}], "unpaired_electrons_tried_in_either_method": [0], "starts": {"HSE06": 2, "r²SCAN": 9}, "largest_force_ev_per_angstrom": 0.036, "relaxed_positions_of_atoms_that_moved_over_0.15_angstrom": {"Hf1": [4.8, 5.33, 3.27], "Hf4": [8.72, 0.68, 9.67], "Hf8": [9.35, 3.58, 7.5], "Hf10": [10.77, 3.92, 4.46], "Hf13": [7.27, 6.63, 8.48], "Hf18": [10.07, 5.94, 2.02], "Hf21": [9.79, 2.79, 1.48], "Hf24": [6.77, 0.41, 1.15], "Hf26": [8.75, 1.3, 4.8], "Hf28": [0.94, -0.06, 7.76], "Hf30": [5.52, 1.42, 4.07], "Hf31": [8.59, 8.74, 0.28], "Hf34": [6.22, 4.05, 5.76], "Hf36": [8.14, 6.5, 5.17], "O37": [8.75, 4.67, 1.09], "O38": [10.09, 7.95, 1.48], "O40": [9.75, 5.76, 4.01], "O43": [5.37, 6.28, 1.56], "O44": [5.34, 10.14, 0.41], "O48": [5.91, 8.03, 7.75], "O52": [2.99, -0.01, 7.92], "O54": [10.56, 0.12, 8.94], "O59": [9.3, 2.72, 3.49], "O61": [-0.16, 3.82, 8.92], "O67": [7.46, 9.57, 1.81], "O68": [4.3, 5.06, 5.53], "O69": [9.98, 2.28, 6.06], "O70": [8.26, 4.47, 5.98], "O72": [6.62, 7.28, 10.48], "O74": [5.59, 10.61, 7.34], "O75": [10.82, 4.92, 6.23], "O76": [7.99, 2.3, 8.57], "O78": [7.31, 0.63, 3.23], "O79": [8.4, 7.58, 6.91], "O80": [7.5, 10.28, 10.29], "O81": [1.58, 4.85, 4.71], "O84": [6.38, 5.86, 6.76], "O89": [6.61, 5.4, 4.16], "O90": [5.89, 3.62, 0.89], "O93": [8.79, 5.26, 8.5], "O94": [8.28, 1.64, 0.72], "O95": [10.25, 9.91, -0.17], "O100": [5.38, 3.13, 7.32], "O103": [6.93, 2.19, 5.26], "Cl108": [7.78, 6.96, 2.37]}}, {"charge": "0", "unpaired_electrons": 1, "carriers": "on or beside the defect", "formation_energy_in_hse06_ev": 4.77, "formation_energy_in_r2scan_ev": 4.74, "bonds_of_the_added_Cl": "Hf at 2.53, Hf at 2.59, Hf at 2.79, Hf at 2.83, Hf at 2.91 Å", "atoms_with_most_spin": [{"atom": "Hf18", "spin": 0.24, "from_the_added_atom_angstrom": 2.5, "bonds": "O at 2.06, O at 2.06, O at 2.07, O at 2.08, O at 2.09, Cl at 2.53 Å"}, {"atom": "Hf32", "spin": 0.17, "from_the_added_atom_angstrom": 2.6, "bonds": "O at 2.00, O at 2.02, O at 2.03, O at 2.04, O at 2.31, Cl at 2.59 Å"}, {"atom": "Hf31", "spin": 0.11, "from_the_added_atom_angstrom": 2.8, "bonds": "O at 2.07, O at 2.07, O at 2.10, O at 2.10, O at 2.11, O at 2.19, Cl at 2.83 Å"}], "unpaired_electrons_tried_in_either_method": [1], "starts": {"HSE06": 2, "r²SCAN": 12}, "largest_force_ev_per_angstrom": 0.034, "relaxed_positions_of_atoms_that_moved_over_0.15_angstrom": {"Hf1": [4.82, 5.32, 3.27], "Hf4": [8.71, 0.65, 9.7], "Hf7": [5.88, 2.96, 9.22], "Hf8": [9.35, 3.54, 7.51], "Hf13": [7.29, 6.63, 8.48], "Hf14": [3.98, 2.76, 0.83], "Hf26": [8.79, 1.25, 4.92], "Hf30": [5.55, 1.4, 4.06], "Hf31": [8.6, 8.64, 0.31], "Hf34": [6.24, 4.02, 5.78], "Hf36": [8.13, 6.49, 5.16], "O37": [8.6, 4.45, 1.31], "O40": [9.73, 5.77, 3.95], "O43": [5.36, 6.26, 1.54], "O45": [9.06, 8.4, 4.35], "O47": [3.83, 3.19, 9.66], "O48": [5.9, 8.0, 7.74], "O50": [6.43, 4.93, 9.45], "O54": [10.56, 0.1, 9.01], "O57": [9.04, 7.61, 9.37], "O61": [-0.17, 3.83, 8.9], "O67": [7.42, 9.53, 1.81], "O68": [4.33, 5.04, 5.55], "O69": [9.93, 1.94, 6.39], "O70": [8.3, 4.4, 5.97], "O72": [6.54, 7.32, 10.46], "O75": [10.86, 4.86, 6.17], "O76": [7.98, 2.32, 8.67], "O78": [7.31, 0.59, 3.24], "O79": [8.4, 7.58, 6.89], "O80": [7.49, 10.21, 10.29], "O84": [6.45, 5.86, 6.72], "O89": [6.62, 5.36, 4.16], "O90": [5.91, 3.63, 0.72], "O93": [8.8, 5.26, 8.47], "O94": [8.28, 1.56, 0.74], "O95": [10.23, 9.88, -0.14], "O100": [5.44, 3.15, 7.37], "O103": [6.95, 2.17, 5.25], "Cl108": [7.71, 7.01, 2.45]}}, {"charge": "−1", "unpaired_electrons": 0, "carriers": "on or beside the defect", "lowest_of_the_charges_tried_at_fermi_levels": "above 4.54 eV", "formation_energy_in_hse06_ev": 9.25, "formation_energy_in_r2scan_ev": 8.46, "correction_included_in_hse06_ev": -0.02, "bonds_of_the_added_Cl": "Hf at 2.55, Hf at 2.60, Hf at 2.63, Hf at 2.72 Å", "other_minima": [{"uncorrected_energy_over_this_in_hse06_ev": 0.08, "unpaired_electrons": 0}, {"uncorrected_energy_over_this_in_hse06_ev": 0.51, "unpaired_electrons": 2, "carriers": "some trapped elsewhere in the film"}], "unpaired_electrons_tried_in_either_method": [0, 2], "starts": {"HSE06": 3, "r²SCAN": 19}, "largest_force_ev_per_angstrom": 0.018, "relaxed_positions_of_atoms_that_moved_over_0.15_angstrom": {"Hf7": [5.89, 2.9, 9.29], "Hf14": [3.98, 2.77, 0.82], "O37": [8.51, 4.32, 1.36], "O43": [5.39, 6.24, 1.52], "O45": [9.06, 8.53, 4.29], "O47": [3.85, 3.15, 9.64], "O50": [6.5, 4.88, 9.39], "O57": [9.09, 7.57, 9.3], "O62": [4.68, 3.32, 3.87], "O67": [7.31, 9.43, 1.79], "O72": [6.49, 7.29, 10.4], "O86": [3.48, 4.51, 1.89], "O89": [6.74, 5.2, 4.16], "O90": [5.91, 3.6, 0.65], "O93": [8.9, 5.11, 8.39], "O100": [5.54, 3.07, 7.39], "Cl108": [7.68, 7.0, 2.48]}}]}